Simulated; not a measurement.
{"formula": "Pd4Pt4Al", "space_group": "I4/mmm", "property": "electric field gradients and quadrupole couplings", "method": {"name": "r²SCAN", "program": "our DFT code", "known_error": "These runs use's own PAW data, which differ from the ground state's."}, "notes": ["The gradients are for atoms at rest. Vzz is the tensor's principal value of largest size. A coupling is the size of eQVzz/h, for the isotope's tabulated quadrupole moment Q (Stone, IAEA, INDC(NDS)-0833, 2021).", "Spin–orbit coupling is left out, which can move the gradients at and beside Pt. In our tests it moved some heavy elements' by next to nothing, and Bi's in Bi₂Se₃ by over half.", "We haven't compared a gradient at Pt with measurement, so the known error doesn't cover it."], "caution": "Some of these results are doubtful; see the notes after them.", "values": {"sites": {"Pd": {"Vzz_1e21_V_per_m2": 1.72, "asymmetry": 0.88, "isotope": "105Pd", "quadrupole_coupling_size_MHz": 27.5, "highest_NQR_line_MHz": 7.42}, "Pt": {"Vzz_1e21_V_per_m2": -0.72, "asymmetry": 0.54, "Vzz_axis": "along c"}, "Al": {"Vzz_1e21_V_per_m2": 0.36, "asymmetry": 0.0, "isotope": "27Al", "quadrupole_coupling_size_MHz": 1.27, "highest_NQR_line_MHz": 0.38}}}, "structure": {"cell": {"a": 8.29, "c": 3.88}, "sites": [["Pd", "8h", 0.337, 0.337, 0], ["Pt", "8i", 0.3298, 0, 0], ["Al", "2a", 0, 0, 0]], "relaxed_in": "r²SCAN", "starting_structure": "a guess, made by putting other elements into another crystal's structure, and relaxing or resizing it with learned potentials"}, "ground_state": {"method": "r²SCAN", "program": "our DFT code", "energy_above_hull_meV_per_atom": 4, "magnetic_order": "none"}, "notes_on_the_results": {"notes": ["At Pt, a coarser mesh of k-points changes the gradient by 21%.", "By Löwdin's projections in our DFT code, Pt's d orbitals hold 8.99 electrons, and dxy + dx²−y² − (dxz + dyz)/2 − dz² is +0.05, with z along the axis of Vzz. These counts move charge from anions to cations, so they compare only between sites with like neighbours, and to about 0.03 electron. A positive imbalance makes Vzz more positive, but uneven p orbitals, which aren't counted, often outweigh it.", "The gradient at Pd and Pt is what is left of large parts that cancel. In our repeats of gradients over 0.3 × 10²¹ V/m² that passed our other checks, our DFT code's and VASP's sizes differed by over a quarter at 3 of 36 sites of Pd.", "At Pd and Al, a coarser mesh of k-points may change the gradient by up to a quarter, or by 0.04 × 10²¹ V/m² where it is small.", "Where the asymmetry is near 1, Vzz's sign and axis say little.", "The remaining notes are on the crystal's structure and ground state.", "Learned potentials relaxed some other structures of this formula and put them higher, and DFT didn't calculate them, so one may still be lower."]}, "run_times": {"this_property": ["Our DFT code, r²SCAN single point with electric field gradients (9 atoms, 3,000 k-points): 42 s on 4 vCPUs (Intel Xeon).", "Our DFT code, r²SCAN single point with electric field gradients on a coarser k-mesh as a check (9 atoms, 1,440 k-points): 62 s on 4 vCPUs (Intel Xeon).", "Our DFT code, r²SCAN single point (9 atoms, 648 k-points): 25 s on 4 vCPUs (AMD EPYC).", "Together these used 8.6 vCPU-minutes."]}}